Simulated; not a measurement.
{"property": "hyperfine couplings of a paramagnetic defect, as ESR and ENDOR would see them", "host": "zinc-blende InP", "formula": "InP", "defect": "N on a site of P next to O on a site of P", "symbol": "N_P–O_P", "charge": 0, "spin_S": "1/2", "method": "Every coupling is calculated by DFT, and not measured, in the plane-wave PAW program VASP 6.6.1 (a patched build), with the tensors as in Szász, Hornos, Marsman and Gali (Phys. Rev. B 88, 075202). Each is under its method's name: the screened hybrid HSE06; DD-PBE0, an unscreened hybrid with a share of 1/ε∞ = 0.103 of exact exchange (with ε∞ from r²SCAN in our DFT code); the meta-GGA r²SCAN; or the GGA PBEsol. With less exact exchange a trapped carrier tends to spread further. The cell has 216 sites, on r²SCAN's lattice from our DFT code, with one mean-value k-point, a cutoff of 400 eV and the PAW files In, N, O and P_GW. The starting structure and the spin came from an earlier search over sites, shapes and spins, in r²SCAN and HSE06 in our DFT code. HSE06 relaxed it at that spin, aiming at forces under 0.05 eV/Å. Each method was then made self-consistent at that one structure and spin, from HSE06's orbitals. To show the one k-point's error, which is probably smaller in the hybrids, PBEsol was also run on a 2×2×2 Monkhorst–Pack mesh. The contact term includes VASP's perturbative term for the core's polarisation at N and O, which VASP finds with a GGA's potential in every method. It leaves out the frozen core's polarisation at In and P. No quadrupole coupling is given for In, as the field gradient there depends too much on the PAW file or on spin–orbit coupling. The calculation is scalar-relativistic, with no spin–orbit coupling, and so has no g shift and no orbital term. It has no vibrations either. Nuclear spins, moments and abundances are from EasySpin's table, after Stone (IAEA INDC(NDS)-0658 and 0650).", "lab_check": "For nuclei other than transition-metal guests' own, the method passed its check against 73 measured couplings of 45 centres: HSE06's median error in a coupling's size was 7%, with 65 within 30%. DD-PBE0's was 7%, r²SCAN's 10% and PBEsol's 19%. HSE06's median error in 16 measured quadrupole couplings' sizes was 8%, and 58 of 71 centres had the point group of their source's model. Signs weren't checked, and many of the measured values were read from abstracts or from others' tables. Another 8 measured centres have no finished calculation.", "known_error": "In tests in HSE06 on a few centres, the largest coupling of the atom with the most spin changed by up to 7% in a cell twice as large (5 centres, in SiC, AlN, Si₃N₄ and HfO₂), by up to 3% with a higher cutoff and finer grids (9 centres), and by under 1% when relaxed further (10). In the first two of those tests, weaker couplings changed by up to 11% and 6%. All of those were at the Γ point. For five more centres in smaller cells of InGaZnO₄, In₂O₃ and ZnO, three of them at a mean-value point, the higher cutoff and finer grids changed none by over 4%. In narrower gaps the spin reaches further, and the errors are larger: for Se⁺ in Si, in PBEsol, 512 sites on a mesh changed the nearest Si's coupling by about 20%, and a weaker one by over a factor of two. Each PAW file was tested on a few small radicals or free ions, against all-electron X2C in PySCF in the same functional, with the coupling's operator by our own code. Each isotope below has VASP's error in a for the worst test with s-like spin, and for the worst with pure p or d spin, whose a comes from polarisation alone, where there was such a test. Those errors are percentages of the all-electron HSE06 value, and a positive one lies on the side away from zero. With p or d spin, much of r²SCAN's and PBEsol's difference from HSE06 in a is this error in the core's treatment, so b and the atoms' spins compare the functionals more fairly. The field gradients weren't tested in that way. Quadrupole couplings of B, Zn, Ga, Ge and In may be somewhat off. Searching 61 defects again, with three times the random moves, found a lower state at 7 of their 183 stable charges (4%).", "definitions": "Couplings are for H = S·A·I, with the state's whole spin S, and include the sign of the isotope's magnetic moment. The isotropic part a is the contact term. The axial part b is half of the dipolar principal value of largest size, so an axial tensor has a + 2b along its axis and a − b across it. At g = 2, 28.0 MHz splits a line by 1 mT. Vzz is the electric field gradient's principal value of largest size, and η is |Vxx − Vyy|/|Vzz|. In the methods other than HSE06, b and Vzz are from the principal values whose axes lie nearest to HSE06's. An atom's spin is the net spin, in electrons, of all the space that is nearer to it than to any other atom, so a vacancy's is shared among its neighbours. The parts by angular momentum are those within its PAW sphere, which misses much of a diffuse orbital and can take in some of a neighbour's. Places are in Å from the defect's middle. They and the axes are in the Cartesian frame of the primitive cell below. A small v is a vacancy.", "structure_in_HSE06": {"in_words": "One N lies on a 4-fold site of P, with 4 In at 2.23 to 2.25 Å. One O lies 0.50 Å from a 4-fold site of P, with 3 In at 2.19 to 2.20 Å. Those two atoms are 4.72 Å apart.", "atoms_as_element_x_y_z_spin": ["N -1.67 1.67 0.12 0.09", "O 1.67 -1.67 -0.12 0.08", "In 2.78 -2.78 1.40 0.01", "In 0.09 -2.73 -1.22 0.02", "In 2.73 -0.09 -1.22 0.02", "In -2.94 2.94 1.44 0.02", "In -2.90 0.31 -1.16 0.01", "In -0.31 2.90 -1.16 0.01", "In -0.32 0.32 1.31 0.33"]}, "spin_on_all_atoms_by_element": {"HSE06": {"In": 0.51, "N": 0.1, "O": 0.08, "P": 0.32}, "DD-PBE0": {"In": 0.48, "N": 0.09, "O": 0.07, "P": 0.35}, "r²SCAN": {"In": 0.48, "N": 0.09, "O": 0.08, "P": 0.35}, "PBEsol": {"In": 0.46, "N": 0.08, "O": 0.07, "P": 0.38}, "PBEsol on the mesh": {"In": 0.47, "N": 0.08, "O": 0.07, "P": 0.38}}, "isotopes": {"¹⁷O": {"I": "5/2", "γ/2π_MHz/T": -5.774, "Q_barn": -0.0256, "natural_abundance_percent": 0.038, "tests_on_radicals": {"with s-like spin": {"all_electron_a_in_HSE06_MHz": -275, "VASP's_error_percent": {"HSE06": 3, "r²SCAN": 15, "PBEsol": 6}}, "with pure p spin": {"all_electron_a_in_HSE06_MHz": -58.8, "VASP's_error_percent": {"HSE06": 5, "r²SCAN": 69, "PBEsol": 19}}, "VASP's_error_in_b_in_HSE06_percent": 2}}, "¹⁴N": {"I": "1", "γ/2π_MHz/T": 3.078, "Q_barn": 0.02044, "natural_abundance_percent": 99.632, "tests_on_radicals": {"with s-like spin": {"all_electron_a_in_HSE06_MHz": 127, "VASP's_error_percent": {"HSE06": 2, "r²SCAN": 13, "PBEsol": 5}}, "with pure p spin": {"all_electron_a_in_HSE06_MHz": 26.2, "VASP's_error_percent": {"HSE06": 6, "r²SCAN": 67, "PBEsol": 22}}, "VASP's_error_in_b_in_HSE06_percent": 3}}, "¹¹⁵In": {"I": "9/2", "γ/2π_MHz/T": 9.386, "Q_barn": 0.77, "natural_abundance_percent": 95.71, "tests_on_radicals": {"with s-like spin": {"all_electron_a_in_HSE06_MHz": 3007, "VASP's_error_percent": {"HSE06": -1, "r²SCAN": 1, "PBEsol": 4}}, "with pure p spin": {"all_electron_a_in_HSE06_MHz": -489, "VASP's_error_percent": {"HSE06": 8, "r²SCAN": 53, "PBEsol": 2}}, "VASP's_error_in_b_in_HSE06_percent": 2}}, "³¹P": {"I": "1/2", "γ/2π_MHz/T": 17.251, "natural_abundance_percent": 100.0, "tests_on_radicals": {"with s-like spin": {"all_electron_a_in_HSE06_MHz": 1159, "VASP's_error_percent": {"HSE06": 2, "r²SCAN": -4, "PBEsol": 3}}, "with pure p spin": {"all_electron_a_in_HSE06_MHz": 131, "VASP's_error_percent": {"HSE06": 14, "r²SCAN": -21, "PBEsol": 31}}, "VASP's_error_in_b_in_HSE06_percent": -1}}}, "about_the_shells": "No symmetry was imposed on the runs. The approximate point group has those of the crystal's operations that keep the nearby atoms within 0.07 Å (0.2 Å in a flexible network, if its bonds match), and the main spins and their couplings within 15%, in HSE06 or on a mesh if one was run. Spins and tensors are averaged over it, since the supercell and its k-point often have less symmetry than the defect. Where they split like nuclei by more than that, the group found is too low. A shell is the nuclei of one element that lie about as far from the defect's middle and whose principal values match within about 5% of the largest, by symmetry or by chance. Its values are their mean, and its place, neighbours and axis are those of one of them. Only the defect's own atoms, those with the most spin and the most strongly coupled are given, and none that lies nearly as close to the defect's image in the next cell. The values are for one frozen structure, whose spin can be gathered on fewer atoms than ESR finds. A real centre that hops or tunnels between like distortions shows their average, and one on another of the host's sites may differ.", "approximate_point_group": "Cs", "shells": [{"nucleus": "¹⁷O", "count": 1, "role": "the defect's own", "place_Å": "1.67 -1.67 -0.12", "from_the_nearest_atom_with_the_most_spin_Å": 3.15, "neighbours": "3 In at 2.19 to 2.20 Å", "spin_on_each_atom": {"HSE06": 0.077, "DD-PBE0": 0.075, "r²SCAN": 0.076, "PBEsol": 0.074, "PBEsol on the mesh": 0.073}, "spin_in_its_sphere_in_HSE06": {"s": 0.011, "p": 0.022}, "isotropic_a_MHz": {"HSE06": -101, "DD-PBE0": -99.3, "r²SCAN": -99.4, "PBEsol": -98.2, "PBEsol on the mesh": -98.9}, "core's_part_of_a_in_HSE06_MHz": 1.81, "axial_b_MHz": {"HSE06": -5.35, "DD-PBE0": -5.12, "r²SCAN": -5.61, "PBEsol": -4.64, "PBEsol on the mesh": -4.51}, "principal_values_in_HSE06_MHz": [-111, -95.6, -95.3], "axis_of_b_in_HSE06": "0.69 -0.69 -0.23", "quadrupole_coupling_eQVzz/h_MHz": {"HSE06": 5.87, "DD-PBE0": 5.53, "r²SCAN": 5.41, "PBEsol": 5.19, "PBEsol on the mesh": 5.17}, "η_in_HSE06": 0.02}, {"nucleus": "¹⁴N", "count": 1, "role": "the defect's own", "place_Å": "-1.67 1.67 0.12", "from_the_nearest_atom_with_the_most_spin_Å": 2.25, "neighbours": "4 In at 2.23 to 2.25 Å", "spin_on_each_atom": {"HSE06": 0.095, "DD-PBE0": 0.089, "r²SCAN": 0.094, "PBEsol": 0.082, "PBEsol on the mesh": 0.081}, "spin_in_its_sphere_in_HSE06": {"s": 0.016, "p": 0.052}, "isotropic_a_MHz": {"HSE06": 47.4, "DD-PBE0": 44.4, "r²SCAN": 46.7, "PBEsol": 39.4, "PBEsol on the mesh": 40.9}, "core's_part_of_a_in_HSE06_MHz": -2.99, "axial_b_MHz": {"HSE06": 3.57, "DD-PBE0": 3.31, "r²SCAN": 3.48, "PBEsol": 2.85, "PBEsol on the mesh": 2.73}, "principal_values_in_HSE06_MHz": [54.6, 44.0, 43.8], "axis_of_b_in_HSE06": "-0.69 0.69 -0.22", "quadrupole_coupling_eQVzz/h_MHz": {"HSE06": -0.31, "DD-PBE0": -0.29, "r²SCAN": -0.28, "PBEsol": -0.26, "PBEsol on the mesh": -0.3}, "η_in_HSE06": 0.5}, {"nucleus": "¹¹⁵In", "count": 1, "role": "the one with the most spin in HSE06", "place_Å": "-0.32 0.32 1.31", "neighbours": "1 N at 2.25 Å and 2 P at 2.63 Å", "spin_on_each_atom": {"HSE06": 0.331, "DD-PBE0": 0.292, "r²SCAN": 0.315, "PBEsol": 0.252, "PBEsol on the mesh": 0.255}, "spin_in_its_sphere_in_HSE06": {"s": 0.131, "p": 0.131, "d": 0.004}, "isotropic_a_MHz": {"HSE06": 3428, "DD-PBE0": 3021, "r²SCAN": 3353, "PBEsol": 2530, "PBEsol on the mesh": 2593}, "axial_b_MHz": {"HSE06": 82.6, "DD-PBE0": 73.2, "r²SCAN": 82.3, "PBEsol": 62.9, "PBEsol on the mesh": 62.9}, "principal_values_in_HSE06_MHz": [3593, 3351, 3340], "axis_of_b_in_HSE06": "-0.48 0.48 0.73"}, {"nucleus": "³¹P", "count": 2, "place_Å": "-1.56 -1.27 3.00", "from_the_nearest_atom_with_the_most_spin_Å": 2.63, "neighbours": "4 In at 2.55 to 2.63 Å", "spin_on_each_atom": {"HSE06": 0.071, "DD-PBE0": 0.069, "r²SCAN": 0.072, "PBEsol": 0.063, "PBEsol on the mesh": 0.065}, "spin_in_its_sphere_in_HSE06": {"s": 0.009, "p": 0.032, "d": 0.001}, "isotropic_a_MHz": {"HSE06": 175, "DD-PBE0": 155, "r²SCAN": 169, "PBEsol": 135, "PBEsol on the mesh": 133}, "axial_b_MHz": {"HSE06": 21.0, "DD-PBE0": 20.5, "r²SCAN": 20.8, "PBEsol": 18.6, "PBEsol on the mesh": 19.4}, "principal_values_in_HSE06_MHz": [217, 155, 152], "axis_of_b_in_HSE06": "-0.52 -0.48 0.71"}, {"nucleus": "¹¹⁵In", "count": 1, "place_Å": "-2.94 2.94 1.44", "from_the_nearest_atom_with_the_most_spin_Å": 3.72, "neighbours": "1 N at 2.23 Å and 3 P at 2.58 to 2.59 Å", "spin_on_each_atom": {"HSE06": 0.017, "DD-PBE0": 0.018, "r²SCAN": 0.017, "PBEsol": 0.017, "PBEsol on the mesh": 0.018}, "spin_in_its_sphere_in_HSE06": {"s": 0.007, "p": 0.013, "d": 0.002}, "isotropic_a_MHz": {"HSE06": 173, "DD-PBE0": 188, "r²SCAN": 188, "PBEsol": 184, "PBEsol on the mesh": 193}, "axial_b_MHz": {"HSE06": 8.35, "DD-PBE0": 8.03, "r²SCAN": 8.19, "PBEsol": 7.21, "PBEsol on the mesh": 7.49}, "principal_values_in_HSE06_MHz": [190, 166, 164], "axis_of_b_in_HSE06": "-0.47 0.47 0.75"}, {"nucleus": "¹¹⁵In", "count": 2, "place_Å": "-3.06 0.12 4.55", "from_the_nearest_atom_with_the_most_spin_Å": 4.25, "neighbours": "4 P at 2.56 Å", "spin_on_each_atom": {"HSE06": 0.015, "DD-PBE0": 0.014, "r²SCAN": 0.014, "PBEsol": 0.014, "PBEsol on the mesh": 0.013}, "spin_in_its_sphere_in_HSE06": {"s": 0.004, "p": 0.007, "d": 0.003}, "isotropic_a_MHz": {"HSE06": 107, "DD-PBE0": 106, "r²SCAN": 106, "PBEsol": 101, "PBEsol on the mesh": 91.9}, "axial_b_MHz": {"HSE06": 5.68, "DD-PBE0": 5.35, "r²SCAN": 5.65, "PBEsol": 4.9, "PBEsol on the mesh": 4.79}, "principal_values_in_HSE06_MHz": [118, 102, 100], "axis_of_b_in_HSE06": "-0.47 0.82 0.32"}, {"nucleus": "³¹P", "count": 2, "place_Å": "-1.51 -1.29 -2.65", "from_the_nearest_atom_with_the_most_spin_Å": 4.44, "neighbours": "4 In at 2.55 to 2.60 Å", "spin_on_each_atom": {"HSE06": 0.016, "DD-PBE0": 0.017, "r²SCAN": 0.016, "PBEsol": 0.018, "PBEsol on the mesh": 0.018}, "spin_in_its_sphere_in_HSE06": {"s": 0.002, "p": 0.005, "d": 0.001}, "isotropic_a_MHz": {"HSE06": 49.6, "DD-PBE0": 51.2, "r²SCAN": 50.2, "PBEsol": 50.4, "PBEsol on the mesh": 48.1}, "axial_b_MHz": {"HSE06": 4.13, "DD-PBE0": 4.32, "r²SCAN": 4.56, "PBEsol": 4.35, "PBEsol on the mesh": 4.33}, "principal_values_in_HSE06_MHz": [57.9, 45.8, 45.2], "axis_of_b_in_HSE06": "0.37 -0.12 0.92"}, {"nucleus": "³¹P", "count": 2, "place_Å": "-4.54 -1.36 6.03", "from_the_nearest_atom_with_the_most_spin_Å": 6.55, "neighbours": "4 In at 2.56 Å", "spin_on_each_atom": {"HSE06": 0.012, "DD-PBE0": 0.013, "r²SCAN": 0.013, "PBEsol": 0.013, "PBEsol on the mesh": 0.014}, "spin_in_its_sphere_in_HSE06": {"s": 0.002, "p": 0.006}, "isotropic_a_MHz": {"HSE06": 35.5, "DD-PBE0": 36.2, "r²SCAN": 38.8, "PBEsol": 38.0, "PBEsol on the mesh": 33.4}, "axial_b_MHz": {"HSE06": 3.74, "DD-PBE0": 3.8, "r²SCAN": 3.96, "PBEsol": 3.7, "PBEsol on the mesh": 4.34}, "principal_values_in_HSE06_MHz": [43.0, 32.1, 31.5], "axis_of_b_in_HSE06": "-0.57 -0.50 0.65"}], "agreement_between_methods": {"about": "Each is against HSE06. The overlap is 1 − Σ|s − s′|/Σ(|s| + |s′|) over all atoms, and is 1 where their spins are the same. The counts and the mean are over the shells above that have a principal value of 5 MHz or more in HSE06, and the mean is of the changes' sizes, in the principal value whose axis lies nearest to that of HSE06's largest.", "DD-PBE0": {"overlap_of_the_atoms'_spins": 0.95, "shells_with_the_same_sign_of_a": "8 of 8", "same_strongest_shell": true, "mean_change_in_the_largest_principal_value_percent": 5}, "r²SCAN": {"overlap_of_the_atoms'_spins": 0.97, "shells_with_the_same_sign_of_a": "8 of 8", "same_strongest_shell": true, "mean_change_in_the_largest_principal_value_percent": 3}, "PBEsol": {"overlap_of_the_atoms'_spins": 0.89, "shells_with_the_same_sign_of_a": "8 of 8", "same_strongest_shell": true, "mean_change_in_the_largest_principal_value_percent": 11}}, "host_crystal": {"space_group": "F-43m", "primitive_cell_Å": ["2.9534 -2.9534 0.0000", "-2.9534 0.0000 -2.9533", "2.9534 2.9534 0.0000"], "supercell_matrix": [[-3, -6, -3], [-3, 0, 3], [-3, 0, -3]], "nearest_image_Å": 17.7}, "run_times": ["a rough start in PBEsol or PBEsol+U, an HSE06 relaxation, and the couplings in HSE06 and then in the three other methods, and in PBEsol on a mesh, in VASP (216 atoms): 22,301 s on 32 vCPUs (Intel Xeon)."]}